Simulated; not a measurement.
{"formula": "YbFeB4", "space_group": "Pbam", "property": "electric field gradients and quadrupole couplings", "method": {"name": "r²SCAN", "program": "dft", "known_error": "In our tests on 74 crystals, none a known magnet or with a U, 83 quadrupole couplings lay typically 10% from the measured ones, but small ones can be far off, and in four salts with nearly degenerate d orbitals Fe's Mössbauer splittings were mostly 1.6 to 3 times too large."}, "notes": ["The gradients are for atoms at rest. Vzz is the tensor's principal value of largest size. A coupling is the size of eQVzz/h, for the isotope's tabulated quadrupole moment Q (Stone, IAEA, INDC(NDS)-0833, 2021). A site's number counts its element's sites in the structure's order.", "Spin–orbit coupling is left out, which can move the gradients at and beside Yb. In our tests it moved some heavy elements' by next to nothing, and Bi's in Bi₂Se₃ by over half.", "The gradients are those of the magnetic state, whose order, uneven filling of the orbitals or slight distortion can give a site a gradient or an asymmetry that the structure's symmetry forbids. Where it makes a site's atoms differ, the largest is given. An NQR line leaves out the hyperfine field of that order, which would split it.", "The remaining notes are on the crystal's structure and ground state.", "r²SCAN binds trivalent Yb too weakly, by about 0.6 eV for each Yb atom beyond its usual error, and divalent YbCl₂ by 0.4, in our tests against measurement. It also puts Yb's filled 4f levels too high, which narrows the gap of a compound of divalent Yb or closes it.", "r²SCAN can give a metal moments that are too large, or that the real one lacks, and can choose the wrong order."], "caution": "Some of these results are doubtful; see the notes after them.", "structure": {"cell": {"a": 5.864, "b": 11.35, "c": 3.307}, "sites": [["Yb", "4g", 0.1273, 0.1503, 0], ["Fe", "4g", 0.1291, 0.4155, 0], ["B", "4h", 0.0251, 0.6913, 0.5], ["B", "4h", 0.1133, 0.5471, 0.5], ["B", "4h", 0.1376, 0.9679, 0.5], ["B", "4h", 0.2185, 0.816, 0.5]], "relaxed_in": "r²SCAN", "starting_structure": "a calculated one from the Materials Project"}, "values": {"sites": {"Yb": {"Vzz_1e21_V_per_m2": null}, "Fe": {"Vzz_1e21_V_per_m2": 2.63, "asymmetry": 0.32}, "B1": {"Vzz_1e21_V_per_m2": 0.79, "asymmetry": 0.58, "Vzz_axis": "along c", "isotope": "11B", "quadrupole_coupling_size_MHz": 0.776, "highest_NQR_line_MHz": 0.409}, "B2": {"Vzz_1e21_V_per_m2": 0.74, "asymmetry": 0.06, "Vzz_axis": "along c", "isotope": "11B", "quadrupole_coupling_size_MHz": 0.728, "highest_NQR_line_MHz": 0.364}, "B3": {"Vzz_1e21_V_per_m2": 0.8, "asymmetry": 0.48, "Vzz_axis": "along c", "isotope": "11B", "quadrupole_coupling_size_MHz": 0.784, "highest_NQR_line_MHz": 0.407}, "B4": {"Vzz_1e21_V_per_m2": 0.42, "asymmetry": 0.86, "Vzz_axis": "along c", "isotope": "11B", "quadrupole_coupling_size_MHz": 0.41, "highest_NQR_line_MHz": 0.229}}}, "ground_state": {"method": "r²SCAN", "program": "dft", "energy_above_hull_meV_per_atom": 0, "magnetic_order": "antiferromagnetic"}, "notes_on_the_results": {"notes": ["In 10²¹ V/m², Vzz comes out as −3.99 (asymmetry 0.11) at Yb. That isn't given as a value, since the f shell may be partly filled, and this calculation can't be relied on for which of its orbitals are filled.", "By Löwdin's projections, B1's p orbital along the axis of Vzz holds 0.83 electrons, and the two across it 0.85 each on average; B2's p orbital along the axis of Vzz holds 0.89 electrons, and the two across it 0.87 each on average; B3's p orbital along the axis of Vzz holds 0.83 electrons, and the two across it 0.85 each on average. These counts move charge from anions to cations, so they compare only between sites with like neighbours, and to about 0.03 electron. In our tests an imbalance of under 0.2 electron followed the gradient poorly.", "At Fe, a coarser mesh of k-points may change the gradient by up to a quarter, or by 0.04 × 10²¹ V/m² where it is small.", "Where the asymmetry is near 1, Vzz's sign and axis say little.", "The remaining notes are on the crystal's structure and ground state.", "One compound that might be among its lowest competing phases, Yb₂FeB₆ (structure by analogy, space group Pbam, with 36 atoms in its primitive cell), went uncalculated, so the energy above the hull may be too low.", "Spin–orbit coupling takes the ground state's density of states at the Fermi level from 0.33 to 0.55 per eV per atom. So large a change may come from a sharp peak, and is then unreliable."]}, "run_times": {"this_property": ["r²SCAN single point with electric field gradients, 2 runs (48 atoms, spin-polarised): 85 s (120 k-points) and 3.9 min (252 k-points) on 16 vCPUs (AMD EPYC).", "r²SCAN single point (48 atoms, 216 k-points, spin-polarised): 3.0 min on 16 vCPUs (AMD EPYC).", "Together these used 2.2 vCPU-hours."]}}